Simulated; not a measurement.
{"formula": "SrZnAsF", "space_group": "P4/nmm", "property": "point defect", "of": {"defect": "Li on Sr's site"}, "method": {"name": "HSE06 supercell at one k-point, with the atoms held where r²SCAN left them after a search in PBEsol, and corrected for its size", "program": "VASP 6.6.1, with our DFT code for the band gap and the permittivities, and pydefect 0.10.1 for the correction", "known_error": "Only two deep acceptors' levels were checked, which were 0.06 and 0.13 eV deeper than measured."}, "notes": ["Charges from +1 to −1 were calculated, in a supercell of 64 atoms whose images lie 11.6 Å apart. There, at one mean-value k-point, away from Γ, VASP relaxed seven defect structures with PBEsol, and then, with r²SCAN, the best at each charge that the defect held. A relaxation stops, often at its first step in the second functional, once it is predicted to gain under 4 meV more in the first or 8 meV in the second, and that gain is counted. One that runs out of steps may have up to 50 meV left. The size correction (after Kumagai and Oba) uses a static permittivity of 13.1 to 17.0 by axis.", "Only the nearest neighbours are listed, so longer bonds may be left out.", "A shallow level's depth isn't the hybrid's own, since the model takes its mass and permittivity from the study in r²SCAN."], "caution": "Some of these results are doubtful; see the notes after them.", "structure": {"origin_choice": 2, "cell": {"a": 4.099, "c": 9.124}, "sites": [["Sr", "2c", 0.25, 0.25, 0.3468], ["Zn", "2a", 0.75, 0.25, 0], ["As", "2c", 0.25, 0.25, 0.8318], ["F", "2b", 0.75, 0.25, 0.5]], "relaxed_in": "r²SCAN", "starting_structure": "a calculated one from the Materials Project"}, "values": {"host_band_gap_eV": 1.5, "stable_charges": [0, -1], "transition_levels": [{"charges": "0/-1", "above_valence_band_eV": 0.04, "below_conduction_band_eV": 1.46, "kind": "shallow acceptor"}]}, "ground_state": {"method": "r²SCAN", "program": "our DFT code", "energy_above_hull_meV_per_atom": 0, "magnetic_order": "none"}, "notes_on_the_results": {"notes": ["VASP then ran HSE06 on two of the defect's structures and on the perfect cell, with the atoms held. Those are the states that were stable in r²SCAN or might become so, and the hybrid hasn't tested any other charge. The valence-band top is the perfect cell's highest level, moved by r²SCAN's step from its k-point to the true top, and the gap of 1.5 eV is HSE06's by our DFT code.", "As the Fermi level rises through the gap, the defect's charge goes from 0 to −1. (0/−1) is shallow: no deeper state of its hole was found, and a hydrogen-like model with a calculated band mass of 0.73 free-electron masses binds it by roughly 0.04 eV. No positive state was found to be stable in the gap.", "Counting from the valence-band top, the study from r²SCAN's energies, in the same gap, has (0/−1) shallow, about 0.04 eV from the valence-band top by a hydrogen-like model.", "At a charge of −1, it has 4 F at 2.02 Å, where Sr had 4 F at 2.48 Å and 4 As at 3.32 Å (of which 4 As are now 3.98 Å away), and lies 1.1 Å off the site.", "In HSE06 some of the charge is in a band at a charge of 0, so that state is left out.", "These further numbers aren't settled. A state at a charge of 0 isn't counted, since some of the charge is in a band. If it is counted, then by HSE06's own states, at 0 and −1, (0/−1) lies 0.23 eV above the valence-band top. The energy of so spread a hole depends on the cell. At its one k-point, the perfect crystal's highest filled level lies 0.03 eV below the valence-band top, and the hole gains up to 0.11 eV by exchange with itself.", "The remaining notes are on the crystal's structure and ground state.", "At its size, the gap in r²SCAN is typically 20 to 40% too narrow, by our tests, and can be under half the real one."]}, "run_times": {"this_property": ["Our DFT code, r²SCAN single point (8 atoms, 64 k-points): 6 s on 4 vCPUs (AMD EPYC).", "Our DFT code, HSE06 single point (8 atoms, 147 k-points): 24 s on 16 vCPUs (AMD EPYC).", "Our DFT code, r²SCAN single point with band energies (8 atoms, 128 k-points, bands at 4 k-points): 12 s on 4 vCPUs (Intel Xeon).", "Our DFT code, r²SCAN DFPT Γ-point phonons, permittivity and Born charges with their ground state (8 atoms, 144 k-points, 1,152-point k-mesh for the density and further k-points of its own for the field's response): 74 s on 16 vCPUs (AMD EPYC).", "pydefect, finite-size charge corrections, 7 runs: 2 s each on 4 vCPUs (Intel Xeon), summing to 14 s.", "Its runs, timed or not, include those on the perfect crystal, and the semilocal search for the defect's structures."]}}